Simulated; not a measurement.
{"material": "amorphous SiO₂/largely crystalline HfO₂ with an oxide layer of 75% Y and 25% Sc", "family": "dipole layers between amorphous silica and largely crystalline hafnia", "design": {"dopant": "Y", "codopant": "Sc", "share": 25}, "added_cations_1e14_per_cm2": {"Sc": 1.81, "Y": 5.44}, "method": "Learned potentials made this structure. NEP89 quenched the two films, and PET-MAD relaxed them, and then, with every mass set to 25 u, melted the middle of the stack at 5000 K, held it at 3200 K for 4.5 ps, cooled it to 1400 K in 9 ps and then to 100 K, and relaxed it. r²SCAN at 500 eV (PAW, Γ point, dipole correction) then relaxed it for up to 12 steps, towards 0.12 eV/Å. Atoms tagged 0 stayed where the potentials put them, and those tagged 2 moved as one body. The undoped stacks' and crystalline oxides' values were calculated beforehand in the DFT code, with the same PAW files. A threshold shift is the vacuum step of a blank, which is the same stack with a layer of HfO₂, less this stack's.", "check_against_measurements": "This method missed its check: for six elements, differences between mean shifts were 0.32 V off, where 0.25 was allowed and predicting no change gives 0.44. That supports a large change's direction, and not its size. The other quantities are unchecked. Measured with Sc alone, in other stacks: −0.05 V for a whole film of its oxide, with fixed charge taken out (Adachi et al., ECS Transactions 11(4), 157, 2007). Measured with Y alone, in other stacks: −0.14 V for 0.1 nm of its oxide, and −0.22 V for 0.7 nm (Zheng et al., IEEE Transactions on Electron Devices, 2022).", "limits": "There is no silicon channel, gate metal or fixed charge, and the layer was put at the interface by hand. The potentials have no explicit long-range electrostatics. PET-MAD's energies favour large dipoles more than r²SCAN's do, so it probably exaggerates differences between layers. The slab's free faces can set its gap. The melt's height is fixed by an assumed volume for each oxide, which the added thickness mostly repeats.", "note": "This is one small glass. Its step scatters from glass to glass by 0.6 to 1.2 V, depending on the layer, so only the mean of many is a prediction. A state's shares are as the DFT code divides it among the atoms, and another division would give other shares.", "zero_of_the_shifts": "The blank only adds HfO₂ to HfO₂, which should shift nothing, yet its vacuum step lies 0.26 ± 0.05 V from that of the stack with no layer, for an unknown cause. So the zero of these shifts is unsure by about that much, and those from the blank were mostly more negative than the measured ones.", "threshold_shift_of_all_cells_V": {"mean": -0.371, "standard_error": 0.071, "cells": 128, "mean_from_the_stack_with_no_layer": -0.106}, "r2SCAN": {"vacuum_step_hafnia_less_silica_eV": -0.355, "slab_gap_eV": 4.108, "highest_filled_state_shares": {"O": 0.96, "Si": 0.0, "Hf": 0.04, "Sc": 0.0, "Y": 0.0}, "lowest_empty_state_shares": {"O": 0.47, "Si": 0.02, "Hf": 0.45, "Sc": 0.01, "Y": 0.06}, "threshold_shift_V": -1.233, "largest_force_left_eV_per_angstrom": 0.087, "dopants": {"Sc": {"effective_coordination_number": 5.28, "oxygen_bond_angstrom": 2.097, "share_of_its_oxygens_on_Si": 0.2, "share_of_its_oxygens_on_Hf": 0.8}, "Y": {"effective_coordination_number": 5.52, "oxygen_bond_angstrom": 2.295, "share_of_its_oxygens_on_Si": 0.73, "share_of_its_oxygens_on_Hf": 0.46}}, "Si_O_Si_bridges": 38, "oxygens_on_one_Si": 20, "O_O_bonds": 0}, "structure_from_the_learned_potentials": {"cell_angstrom": [10.5, 10.5, 29.0], "elements": "O Si O O Si O O O O O O O Si Si O O Si Si O O Si O O O O O O Si Si O Si Si O Si Si Si O Si O O O Si Si O O O O O Si Si O O Si Si O O O O O O Si O O O O Si O O O O Si O O O O Hf O O Hf O O O O O O O Hf O O O O O O Hf O O O O Hf O O O Hf Hf O O Hf Hf O O O O O O O O Hf O Hf O Hf Hf O Hf O Hf O Hf O Hf Hf O Hf O O Hf O Hf Hf O O Hf O Hf O O O O Sc Y O O Y Sc Y O O O Y O O Y O Y", "tags": "11101010001001110000010010011111101100010101111100010010000101001011001012222211221111222121212211221211112221111112122212222121211121212221121111111111111111111111", "positions_angstrom": [[2.709, 5.232, 10.513], [1.884, 5.771, 14.134], [0.012, 1.38, 10.036], [10.174, 3.996, 5.225], [6.5, 6.818, 14.156], [6.128, 1.006, 5.702], [5.822, 1.442, 10.294], [4.032, 7.667, 8.326], [0.287, 7.834, 7.54], [8.171, 8.088, 7.89], [2.651, 4.329, 13.911], [9.475, 1.37, 5.616], [5.433, 10.312, 6.597], [3.066, 4.037, 9.49], [9.64, 9.194, 9.849], [1.615, 9.195, 15.639], [9.619, 8.668, 8.29], [2.504, 10.096, 6.858], [2.319, 4.42, 5.603], [2.261, 8.677, 6.056], [0.765, 8.012, 5.996], [7.009, 6.991, 10.007], [1.303, 0.606, 6.485], [10.314, 9.224, 5.385], [6.895, 6.519, 12.594], [5.412, 8.695, 6.279], [7.575, 3.194, 5.526], [0.63, 8.365, 16.755], [3.266, 9.9, 11.847], [4.375, 3.485, 10.316], [7.74, 7.349, 11.438], [9.34, 0.291, 10.211], [10.262, 4.158, 9.844], [4.936, 7.294, 7.022], [4.753, 2.184, 11.211], [0.594, 2.814, 10.5], [6.409, 2.52, 7.829], [6.594, 1.3, 8.89], [6.242, 6.45, 7.469], [1.967, 2.867, 9.607], [8.523, 5.543, 8.448], [8.014, 10.013, 12.789], [10.264, 0.127, 6.269], [8.074, 0.96, 9.449], [0.697, 3.062, 12.069], [4.05, 9.54, 13.243], [7.323, 8.902, 11.836], [9.15, 0.225, 11.847], [9.132, 2.937, 5.933], [0.816, 5.0, 5.857], [6.099, 10.469, 8.08], [1.733, 7.68, 9.814], [6.217, 2.586, 6.204], [9.75, 4.507, 8.322], [0.284, 5.46, 14.015], [9.269, 3.171, 7.537], [0.504, 5.069, 7.455], [4.152, 6.164, 6.145], [0.719, 6.55, 5.292], [3.834, 9.057, 10.594], [3.755, 4.588, 6.376], [2.366, 6.642, 12.83], [2.544, 9.824, 8.45], [3.454, 4.271, 7.939], [9.277, 6.955, 11.443], [7.463, 6.754, 8.462], [6.295, 8.338, 14.813], [5.076, 2.907, 12.629], [3.888, 0.28, 6.456], [4.923, 3.544, 5.877], [2.994, 8.494, 9.297], [9.679, 10.195, 7.732], [6.273, 1.856, 18.752], [2.718, 2.397, 21.755], [10.493, 2.388, 21.95], [4.122, 7.638, 22.246], [2.751, 0.64, 23.706], [8.002, 0.64, 23.707], [7.754, 2.676, 19.644], [3.882, 0.774, 20.193], [10.486, 5.885, 21.954], [7.996, 4.139, 23.721], [9.331, 4.142, 20.082], [9.195, 5.367, 17.745], [4.16, 4.072, 20.146], [8.741, 0.436, 19.882], [9.369, 4.135, 22.246], [2.746, 4.137, 23.716], [0.312, 0.633, 23.765], [7.07, 0.672, 13.466], [2.71, 5.882, 21.758], [4.026, 7.554, 20.129], [7.96, 5.883, 21.76], [8.356, 5.896, 19.527], [7.969, 2.399, 21.76], [10.493, 9.383, 21.947], [2.246, 9.899, 18.243], [9.095, 7.719, 20.101], [1.46, 2.388, 23.338], [7.999, 7.636, 23.711], [7.817, 8.298, 17.776], [5.558, 7.643, 23.775], [8.116, 8.647, 15.909], [7.956, 1.72, 15.073], [7.585, 0.145, 16.358], [1.015, 1.817, 19.492], [4.122, 4.139, 22.245], [6.711, 2.391, 23.343], [5.239, 9.388, 21.954], [3.689, 1.742, 17.681], [4.286, 10.262, 15.947], [5.525, 9.662, 18.683], [2.288, 1.262, 14.584], [0.773, 1.725, 16.91], [6.622, 7.115, 19.738], [0.308, 7.636, 23.77], [2.383, 0.606, 16.586], [5.562, 0.639, 23.768], [9.374, 7.634, 22.243], [5.555, 4.139, 23.774], [7.471, 8.939, 19.599], [4.128, 0.641, 22.242], [2.747, 7.636, 23.713], [6.706, 5.888, 23.346], [5.244, 2.392, 21.953], [2.919, 2.546, 19.538], [5.236, 5.891, 21.959], [10.228, 0.731, 18.481], [2.717, 9.386, 21.757], [5.031, 5.811, 19.508], [5.617, 0.809, 17.27], [2.451, 6.547, 15.428], [1.459, 9.383, 23.338], [0.738, 4.486, 16.345], [7.969, 9.386, 21.758], [9.472, 5.418, 15.734], [0.305, 4.135, 23.772], [9.379, 0.635, 22.24], [6.709, 9.388, 23.34], [1.963, 4.174, 18.678], [9.019, 2.321, 18.09], [1.455, 5.883, 23.342], [6.801, 4.532, 19.417], [3.654, 9.434, 19.526], [1.694, 9.793, 12.075], [7.734, 6.428, 15.148], [3.708, 1.02, 11.702], [4.25, 5.989, 17.763], [0.118, 3.685, 18.155], [4.567, 1.139, 14.064], [1.33, 7.347, 17.758], [5.948, 2.009, 15.6], [0.848, 6.375, 11.16], [2.338, 5.699, 17.344], [4.099, 5.026, 12.421], [4.989, 6.239, 14.169], [9.812, 1.295, 14.387], [9.967, 7.561, 15.867], [3.938, 8.201, 14.972], [8.79, 3.599, 15.162], [8.878, 9.278, 13.981], [0.522, 10.129, 13.787], [10.166, 9.573, 17.305], [0.713, 3.012, 14.354]]}, "structure_after_r2SCAN": {"cell_angstrom": [10.5, 10.5, 29.0], "elements": "O Si O O Si O O O O O O O Si Si O O Si Si O O Si O O O O O O Si Si O Si Si O Si Si Si O Si O O O Si Si O O O O O Si Si O O Si Si O O O O O O Si O O O O Si O O O O Si O O O O Hf O O Hf O O O O O O O Hf O O O O O O Hf O O O O Hf O O O Hf Hf O O Hf Hf O O O O O O O O Hf O Hf O Hf Hf O Hf O Hf O Hf O Hf Hf O Hf O O Hf O Hf Hf O O Hf O Hf O O O O Sc Y O O Y Sc Y O O O Y O O Y O Y", "tags": "11101010001001110000010010011111101100010101111100010010000101001011001012222211221111222121212211221211112221111112122212222121211121212221121111111111111111111111", "positions_angstrom": [[2.649, 5.193, 10.495], [1.814, 5.71, 14.023], [0.01, 1.349, 9.949], [10.174, 3.996, 5.225], [6.412, 6.796, 14.079], [6.128, 1.006, 5.702], [5.828, 1.451, 10.286], [4.032, 7.667, 8.326], [0.287, 7.834, 7.54], [8.171, 8.088, 7.89], [2.591, 4.28, 13.802], [9.475, 1.37, 5.616], [5.433, 10.312, 6.597], [3.037, 4.017, 9.472], [9.645, 9.182, 9.842], [1.54, 9.1, 15.432], [9.619, 8.668, 8.29], [2.504, 10.096, 6.858], [2.319, 4.42, 5.603], [2.261, 8.677, 6.056], [0.765, 8.012, 5.996], [6.956, 6.973, 9.977], [1.303, 0.606, 6.485], [10.314, 9.224, 5.385], [6.826, 6.505, 12.522], [5.412, 8.695, 6.279], [7.575, 3.194, 5.526], [0.554, 8.267, 16.533], [3.198, 9.905, 11.754], [4.356, 3.479, 10.289], [7.686, 7.345, 11.398], [9.338, 0.279, 10.171], [10.261, 4.133, 9.832], [4.936, 7.294, 7.022], [4.732, 2.173, 11.174], [0.59, 2.768, 10.449], [6.409, 2.52, 7.829], [6.594, 1.3, 8.89], [6.242, 6.45, 7.469], [1.959, 2.83, 9.551], [8.523, 5.543, 8.448], [7.958, 10.005, 12.714], [10.264, 0.127, 6.269], [8.071, 0.952, 9.424], [0.675, 2.947, 12.018], [3.948, 9.522, 13.149], [7.273, 8.907, 11.743], [9.118, 0.226, 11.799], [9.132, 2.937, 5.933], [0.816, 5.0, 5.857], [6.099, 10.469, 8.08], [1.719, 7.643, 9.772], [6.217, 2.586, 6.204], [9.75, 4.507, 8.322], [0.224, 5.413, 13.817], [9.269, 3.171, 7.537], [0.504, 5.069, 7.455], [4.152, 6.164, 6.145], [0.719, 6.55, 5.292], [3.827, 9.031, 10.555], [3.755, 4.588, 6.376], [2.345, 6.64, 12.777], [2.544, 9.824, 8.45], [3.454, 4.271, 7.939], [9.226, 6.956, 11.395], [7.463, 6.754, 8.462], [6.212, 8.313, 14.701], [5.042, 2.877, 12.598], [3.888, 0.28, 6.456], [4.923, 3.544, 5.877], [2.974, 8.476, 9.276], [9.679, 10.195, 7.732], [6.096, 1.659, 18.677], [2.573, 2.228, 21.507], [10.347, 2.22, 21.702], [3.977, 7.469, 21.997], [2.605, 0.471, 23.458], [7.857, 0.472, 23.459], [7.616, 2.535, 19.408], [3.709, 0.6, 19.952], [10.341, 5.716, 21.706], [7.851, 3.97, 23.473], [9.193, 3.984, 19.829], [9.104, 5.245, 17.522], [4.025, 3.904, 19.903], [8.633, 0.307, 19.645], [9.224, 3.966, 21.998], [2.601, 3.968, 23.468], [0.166, 0.465, 23.517], [7.005, 0.642, 13.397], [2.564, 5.714, 21.51], [3.881, 7.385, 19.886], [7.814, 5.714, 21.512], [8.22, 5.758, 19.288], [7.824, 2.23, 21.512], [10.348, 9.214, 21.698], [2.074, 9.805, 18.022], [8.952, 7.559, 19.88], [1.315, 2.219, 23.09], [7.854, 7.467, 23.463], [7.727, 8.126, 17.613], [5.412, 7.474, 23.527], [8.08, 8.581, 15.789], [7.888, 1.684, 15.032], [7.475, 0.046, 16.282], [0.826, 1.694, 19.229], [3.977, 3.97, 21.997], [6.566, 2.222, 23.094], [5.094, 9.219, 21.706], [3.568, 1.665, 17.486], [4.181, 10.173, 15.811], [5.366, 9.482, 18.488], [2.219, 1.19, 14.42], [0.65, 1.647, 16.667], [6.477, 6.961, 19.528], [0.162, 7.468, 23.522], [2.288, 0.533, 16.405], [5.417, 0.47, 23.52], [9.229, 7.465, 21.994], [5.41, 3.97, 23.526], [7.296, 8.783, 19.405], [3.983, 0.472, 21.994], [2.602, 7.467, 23.465], [6.561, 5.72, 23.098], [5.098, 2.223, 21.705], [2.757, 2.402, 19.328], [5.09, 5.722, 21.711], [10.055, 0.608, 18.212], [2.572, 9.218, 21.509], [4.908, 5.641, 19.287], [5.514, 0.662, 17.134], [2.345, 6.477, 15.329], [1.314, 9.215, 23.09], [0.653, 4.405, 16.149], [7.824, 9.218, 21.51], [9.385, 5.356, 15.531], [0.16, 3.966, 23.524], [9.234, 0.467, 21.992], [6.564, 9.219, 23.092], [1.797, 4.038, 18.496], [8.825, 2.184, 17.778], [1.31, 5.714, 23.094], [6.673, 4.379, 19.134], [3.461, 9.261, 19.312], [1.618, 9.811, 11.898], [7.636, 6.373, 15.056], [3.668, 1.012, 11.608], [4.118, 5.82, 17.554], [-0.027, 3.55, 17.937], [4.532, 1.08, 13.97], [1.225, 7.291, 17.599], [5.87, 1.929, 15.527], [0.802, 6.368, 11.14], [2.19, 5.594, 17.212], [4.072, 4.98, 12.371], [4.912, 6.193, 14.092], [9.705, 1.228, 14.305], [9.915, 7.444, 15.652], [3.812, 8.132, 14.82], [8.683, 3.556, 14.981], [8.822, 9.227, 13.869], [0.448, 10.115, 13.628], [10.013, 9.466, 16.993], [0.651, 2.924, 14.28]]}, "run_times": ["melt and quench of 2 cells with the learned potential PET-MAD, 64 runs (164 atoms): 2,374 to 6,176 s each on 4 vCPUs (AMD EPYC, Intel Xeon).", "r²SCAN relaxation, 128 runs (164 atoms): 116 to 1,543 s each on 16 vCPUs (AMD EPYC, Intel Xeon).", "HSE06 single point, 4 runs (164 atoms): 417 to 856 s each on 16 vCPUs (AMD EPYC, Intel Xeon)."]}